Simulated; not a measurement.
{"formula": "PrOCl", "space_group": "P4/nmm", "property": "lattice thermal conductivity", "of": {"temperature_K": 300}, "method": {"name": "the phonons' Boltzmann equation with three-phonon, four-phonon and isotope scattering, and wave-like tunnelling between branches, on forces from r²SCAN", "program": "Our DFT code, phono3py 4.13 and FourPhonon 1.3, with our own scripts for the force constants", "known_error": "In our test of r²SCAN near 300 K on 44 crystals that are bonded in three dimensions, it lay typically 13% above single crystals' measured values and 50% above polycrystals', and one in ten was off by a factor of 2."}, "notes": ["The conductivity is a mean over directions, for the perfect lattice as it is at 0 K, whether or not that survives to this temperature.", "The force constants were fitted to the forces in 108 randomly displaced supercells, with Born charges found by perturbation theory in our DFT code with r²SCAN.", "The strongest bonds set the cubic forces' share, which says little of a loosely held atom.", "The carriers' medians are weighted by the heat that each mode carries, and that of the free path needn't be the product of the other two. These medians follow whichever modes still carry the heat, so more scattering can raise them.", "The carriers' speed along a direction is only its part that way, and the figures that name no direction are of the mean.", "Branches are counted from the lowest at each wavevector.", "The phonons' mesh has 2,025 wavevectors, and a listed mode's share of the heat is that of all its equivalent wavevectors together. The modes nearest Γ also stand for the longer waves that the mesh misses, so their shares, and those of the lowest frequencies, depend on the mesh.", "Tunnelling between branches is in the conductivity, and is left out of the shares of the heat and of the medians.", "The grains' walls are taken to scatter every phonon. The values by axis within one grain have the bulk crystal's tunnelling.", "The 4f levels of Pr, which scatter phonons and hold heat in a real crystal, are left out.", "Wavevectors q are in the reciprocal axes of the conventional cell.", "Our tests of these vibrations against measurement had no crystal with a partly filled 4f shell in the core.", "The remaining notes are on the crystal's structure and ground state.", "Pr is calculated as trivalent, with its 4f electrons held in the core, so their moment and levels are left out. Its PAW file is pslibrary's, regenerated with an added f projector that was set by agreement with VASP.", "Pr's filled 4f level can really lie above the anions' bands, and narrow the gap greatly.", "The gap in r²SCAN is usually too narrow, unless a real 4f level lies inside it."], "values": {"conductivity_W_per_m_K": 5.9, "conductivity_by_axis_W_per_m_K": {"a": 7.7, "b": 7.7, "c": 2.2}, "isotopically_pure_conductivity_W_per_m_K": 5.9, "conductivity_in_100_nm_grains_W_per_m_K": 4.6, "conductivity_by_axis_within_one_100_nm_grain_W_per_m_K": {"a": 6.1, "b": 6.1, "c": 1.6}, "frequency_below_which_heat_is_carried_in_100_nm_grains_cm-1": {"50%": 101, "90%": 403}, "percent_of_heat_by_the_lowest_three_branches_in_100_nm_grains": 53, "lattice_thermal_diffusivity_mm2_per_s": 3.1, "isochoric_heat_capacity_MJ_per_m3_K": 1.9, "heat_carriers": {"median_free_path_nm": 11, "median_speed_km_per_s": 2.5, "median_lifetime_ps": 5.2, "percent_of_heat_capacity_that_carries_half_the_heat": 5.3}, "heat_carriers_along_the_best_direction": {"median_speed_km_per_s": 2.1, "median_lifetime_ps": 4.9, "percent_of_heat_capacity_that_carries_half_the_heat": 3.7}, "heat_carriers_along_the_worst_direction": {"median_speed_km_per_s": 1.7, "median_lifetime_ps": 9.5, "percent_of_heat_capacity_that_carries_half_the_heat": 0.55}, "frequency_below_which_heat_is_carried_cm-1": {"50%": 84, "90%": 393}, "percent_of_heat_by_frequency_cm-1": {"0 to 50": 28, "50 to 100": 31, "100 to 150": 14, "150 to 200": 8, "200 to 250": 0, "250 to 300": 0, "300 to 350": 2, "350 to 400": 8, "400 to 450": 7, "over 450": 2}, "percent_of_heat_by_branch": {"1": 18, "2": 25, "3": 19, "4": 2, "5": 3, "6": 4, "7 to 18": 30}, "modes_that_carry_the_most_heat": [{"branch": 3, "at": "q = (1/15, 0, 0)", "equivalent_wavevectors": 4, "frequency_cm-1": 28, "speed_km_per_s": 5.0, "lifetime_ps": 56, "percent_of_heat": 3.3}, {"branch": 2, "at": "q = (1/15, 1/15, 0)", "equivalent_wavevectors": 4, "frequency_cm-1": 23, "speed_km_per_s": 3.0, "lifetime_ps": 140, "percent_of_heat": 2.5}, {"branch": 1, "at": "q = (1/15, 0, 1/9)", "equivalent_wavevectors": 8, "frequency_cm-1": 18, "speed_km_per_s": 2.4, "lifetime_ps": 84, "percent_of_heat": 1.9}, {"branch": 3, "at": "q = (1/15, 0, 1/9)", "equivalent_wavevectors": 8, "frequency_cm-1": 36, "speed_km_per_s": 4.6, "lifetime_ps": 16, "percent_of_heat": 1.3}, {"branch": 2, "at": "q = (1/15, 1/15, 1/9)", "equivalent_wavevectors": 8, "frequency_cm-1": 27, "speed_km_per_s": 2.8, "lifetime_ps": 40, "percent_of_heat": 1.1}, {"branch": 3, "at": "q = (0, 0, 1/9)", "equivalent_wavevectors": 2, "frequency_cm-1": 23, "speed_km_per_s": 4.2, "lifetime_ps": 52, "percent_of_heat": 1.0}, {"branch": 2, "at": "q = (1/15, 0, 0)", "equivalent_wavevectors": 4, "frequency_cm-1": 18, "speed_km_per_s": 3.2, "lifetime_ps": 44, "percent_of_heat": 1.0}, {"branch": 2, "at": "q = (2/15, 1/15, 1/9)", "equivalent_wavevectors": 16, "frequency_cm-1": 39, "speed_km_per_s": 2.9, "lifetime_ps": 21, "percent_of_heat": 1.0}], "heat_capacity_weighted_anharmonic_linewidth_percent_of_frequency": 2.0, "cubic_forces_at_classical_thermal_displacements_percent_of_harmonic": 14, "four_phonon_percent_of_heat_carrying_phonons_scattering": 10, "tunnelling_percent_of_conductivity": 2}, "structure": {"origin_choice": 2, "cell": {"a": 4.092, "c": 6.847}, "sites": [["Pr", "2c", 0.25, 0.25, 0.175], ["O", "2a", 0.75, 0.25, 0], ["Cl", "2c", 0.25, 0.25, 0.6284]], "relaxed_in": "r²SCAN", "starting_structure": "a measured one from the Crystallography Open Database"}, "ground_state": {"method": "r²SCAN", "program": "our DFT code", "energy_above_hull_meV_per_atom": 0, "magnetic_order_without_4f_moments": "none"}, "notes_on_the_results": {"notes": ["The conductivity would be 13% higher without four-phonon scattering, and 2% lower in the relaxation-time approximation.", "Our own correction for the longest sound waves, which phono3py's mesh samples poorly, gives 6% of the conductivity.", "By the fitted force constants, the lowest optical mode at Γ is 110 cm⁻¹, moving the atoms mostly perpendicular to c, with 81% of its kinetic energy on Cl and 18% on Pr; and the lowest mode of the waves that double the cell, at Z, is 41 cm⁻¹, moving the atoms mostly perpendicular to c, with 89% of its kinetic energy on Pr.", "A separate calculation of its harmonic spectrum, by frozen waves, found no imaginary mode at its own wavevectors."]}, "run_times": {"this_property": ["Drawing of randomly displaced supercells: 1 s on 4 vCPUs (AMD EPYC).", "Our DFT code, r²SCAN single point, 112 runs: from 8 s (18 atoms, 12 k-points) to 32 s (30 atoms, 12 k-points) on 4 vCPUs (AMD EPYC), summing to 31 min.", "Our DFT code, r²SCAN DFPT permittivity and Born charges with their ground state (6 atoms, 72 k-points, 144-point k-mesh for the field's response in a reduced basis, 480-point k-mesh for the sum of the electric susceptibility): 73 s on 4 vCPUs (AMD EPYC).", "phono3py and FourPhonon, phonon Boltzmann transport with three-phonon scattering and randomly sampled four-phonon processes, after a fit of force constants to given forces (6 atoms, 2,025 three-phonon q-points): 3.9 min on 16 vCPUs (AMD EPYC).", "Together these used 3.2 vCPU-hours."]}}